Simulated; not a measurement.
{"material": "amorphous SiO₂/largely crystalline HfO₂ with an oxide layer of 50% Ba and 50% In", "family": "dipole layers between amorphous silica and largely crystalline hafnia", "design": {"dopant": "In", "codopant": "Ba", "share": 50}, "added_cations_1e14_per_cm2": {"Ba": 3.63, "In": 3.63}, "method": "Learned potentials made this structure. NEP89 quenched the two films, and PET-MAD relaxed them, and then, with every mass set to 25 u, melted the middle of the stack at 5000 K, held it at 3200 K for 4.5 ps, cooled it to 1400 K in 9 ps and then to 100 K, and relaxed it. r²SCAN at 500 eV (PAW, Γ point, dipole correction) then relaxed it for up to 12 steps, towards 0.12 eV/Å. Atoms tagged 0 stayed where the potentials put them, and those tagged 2 moved as one body. The undoped stacks' and crystalline oxides' values were calculated beforehand in the DFT code, with the same PAW files. A threshold shift is the vacuum step of a blank, which is the same stack with a layer of HfO₂, less this stack's.", "check_against_measurements": "This method missed its check: for six elements, differences between mean shifts were 0.32 V off, where 0.25 was allowed and predicting no change gives 0.44. That supports a large change's direction, and not its size. The other quantities are unchecked. No measured shift was compared for Ba. No measured shift was compared for In.", "limits": "There is no silicon channel, gate metal or fixed charge, and the layer was put at the interface by hand. The potentials have no explicit long-range electrostatics. PET-MAD's energies favour large dipoles more than r²SCAN's do, so it probably exaggerates differences between layers. The slab's free faces can set its gap. The melt's height is fixed by an assumed volume for each oxide, which the added thickness mostly repeats.", "note": "This is one small glass. Its step scatters from glass to glass by 0.6 to 1.2 V, depending on the layer, so only the mean of many is a prediction. A state's shares are as the DFT code divides it among the atoms, and another division would give other shares.", "zero_of_the_shifts": "The blank only adds HfO₂ to HfO₂, which should shift nothing, yet its vacuum step lies 0.26 ± 0.05 V from that of the stack with no layer, for an unknown cause. So the zero of these shifts is unsure by about that much, and those from the blank were mostly more negative than the measured ones.", "threshold_shift_of_all_cells_V": {"mean": -0.942, "standard_error": 0.076, "cells": 127, "mean_from_the_stack_with_no_layer": -0.672}, "r2SCAN": {"vacuum_step_hafnia_less_silica_eV": -0.067, "slab_gap_eV": 3.321, "highest_filled_state_shares": {"Si": 0.0, "O": 0.95, "Hf": 0.04, "Ba": 0.0, "In": 0.0}, "lowest_empty_state_shares": {"Si": 0.03, "O": 0.58, "Hf": 0.05, "Ba": 0.08, "In": 0.26}, "threshold_shift_V": -1.765, "largest_force_left_eV_per_angstrom": 0.09, "dopants": {"Ba": {"effective_coordination_number": 5.22, "oxygen_bond_angstrom": 2.726, "share_of_its_oxygens_on_Si": 0.58, "share_of_its_oxygens_on_Hf": 0.37}, "In": {"effective_coordination_number": 4.62, "oxygen_bond_angstrom": 2.096, "share_of_its_oxygens_on_Si": 0.29, "share_of_its_oxygens_on_Hf": 0.71}}, "Si_O_Si_bridges": 44, "oxygens_on_one_Si": 8, "O_O_bonds": 0}, "structure_from_the_learned_potentials": {"cell_angstrom": [10.5, 10.5, 30.0], "elements": "Si O O O O Si O Si O O O O O O O O Si O O O O Si Si O Si Si Si Si O O O O O O O O O Si O O O Si Si O O O Si O Si Si Si Si O O Si O O O O O O O Si Si O O Si Si O Si O O Hf O O O Hf O O Hf O Hf Hf Hf O O O Hf Hf Hf O O O O O O O O O O O Hf O Hf Hf O O O Hf Hf O Hf O Hf O O O O O Hf Hf O O O O O Hf O O O O Hf Hf O Hf O O O O O O O Hf Hf O Ba In O Ba O In O Ba O In O O O Ba O In O", "tags": "111110011001101000000000011101110111111111001001100110110110101100000001212111111121211212121212122122221121111111212222212221112212211122221222111111111111111111", "positions_angstrom": [[1.896, 8.513, 12.893], [5.48, 3.389, 11.2], [7.528, 1.323, 14.135], [2.706, 7.478, 11.857], [4.252, 0.046, 10.76], [8.188, 0.898, 7.116], [1.486, 5.811, 5.467], [2.86, 0.515, 11.381], [8.83, 7.221, 12.093], [5.612, 6.841, 7.464], [10.018, 4.666, 8.727], [8.06, 3.167, 10.471], [9.327, 5.101, 13.583], [2.063, 1.444, 8.087], [8.893, 9.27, 10.571], [3.98, 1.221, 6.139], [5.26, 0.381, 6.709], [0.76, 6.857, 7.783], [5.217, 0.581, 8.31], [10.128, 4.132, 6.22], [8.543, 2.496, 7.443], [6.962, 6.324, 8.262], [1.515, 7.2, 6.377], [6.756, 0.891, 6.304], [4.861, 9.972, 9.418], [2.234, 5.965, 11.445], [9.5, 2.461, 10.895], [8.952, 0.77, 13.581], [9.312, 0.175, 6.142], [3.056, 2.094, 11.721], [7.197, 5.146, 12.07], [3.395, 4.849, 11.395], [3.102, 7.544, 6.59], [0.423, 8.812, 12.238], [5.478, 1.336, 15.509], [2.628, 10.063, 12.717], [6.279, 9.39, 10.028], [0.179, 4.366, 13.021], [1.708, 0.109, 10.328], [10.288, 1.666, 9.668], [6.583, 5.344, 9.565], [6.858, 2.213, 15.396], [1.259, 4.335, 6.181], [4.125, 8.691, 8.725], [1.501, 5.906, 10.025], [7.865, 5.227, 7.397], [2.407, 1.551, 6.457], [7.385, 6.813, 14.185], [8.152, 6.056, 12.99], [0.943, 5.465, 8.604], [9.067, 4.085, 7.476], [7.759, 9.169, 9.42], [8.632, 9.655, 13.216], [0.387, 9.993, 8.006], [9.346, 8.736, 12.018], [0.874, 3.571, 14.195], [1.448, 0.438, 5.761], [9.291, 1.4, 12.13], [3.99, 3.565, 13.604], [7.754, 7.709, 8.695], [10.417, 3.609, 11.592], [8.077, 10.421, 8.461], [6.823, 4.247, 10.778], [4.04, 3.471, 12.027], [0.643, 8.482, 5.824], [5.111, 9.277, 6.385], [0.287, 9.986, 6.383], [4.492, 8.036, 7.268], [2.027, 2.975, 5.723], [0.948, 0.635, 9.008], [1.867, 4.512, 7.684], [1.196, 5.6, 12.639], [8.452, 9.666, 22.994], [3.067, 0.783, 19.015], [4.571, 9.659, 24.48], [5.99, 2.614, 20.628], [10.06, 0.991, 20.323], [8.696, 8.023, 18.848], [8.554, 0.773, 18.823], [2.144, 6.153, 19.345], [3.444, 6.239, 20.906], [4.79, 7.903, 20.459], [0.617, 0.905, 24.091], [1.935, 9.517, 18.381], [7.337, 0.917, 22.711], [8.722, 6.207, 20.777], [0.531, 9.889, 17.036], [5.868, 0.912, 24.105], [7.443, 6.031, 19.122], [3.209, 6.15, 23.0], [3.537, 9.583, 20.928], [1.762, 9.652, 24.519], [6.19, 4.327, 18.722], [4.571, 6.154, 24.482], [5.957, 6.083, 20.632], [1.763, 6.15, 24.519], [0.715, 6.221, 20.733], [7.016, 6.166, 24.533], [1.766, 2.651, 24.518], [0.95, 4.556, 18.79], [4.621, 4.41, 22.517], [0.619, 7.903, 24.096], [4.617, 0.907, 22.519], [0.618, 4.402, 24.094], [2.133, 2.813, 18.99], [5.869, 1.059, 18.665], [4.574, 2.662, 24.474], [6.798, 9.381, 16.92], [7.356, 2.649, 19.136], [10.057, 7.995, 20.348], [0.427, 1.711, 18.443], [4.632, 0.841, 20.425], [8.674, 4.294, 18.989], [10.108, 4.4, 20.39], [9.864, 0.917, 22.507], [3.454, 2.663, 20.757], [9.868, 7.911, 22.512], [4.621, 7.902, 22.522], [9.821, 9.666, 24.465], [5.868, 4.412, 24.107], [8.454, 6.166, 23.0], [3.547, 9.764, 16.829], [7.339, 7.914, 22.714], [7.017, 2.663, 24.527], [7.014, 9.664, 24.524], [8.764, 9.663, 20.854], [4.87, 4.363, 20.371], [5.982, 9.68, 20.435], [2.09, 0.902, 22.703], [9.822, 6.16, 24.473], [8.669, 2.566, 20.802], [8.452, 2.667, 22.996], [3.207, 9.653, 23.001], [3.432, 7.842, 18.787], [7.327, 9.576, 18.94], [0.724, 9.772, 20.046], [9.866, 4.414, 22.511], [2.095, 7.901, 22.71], [7.339, 4.419, 22.716], [2.091, 4.402, 22.705], [0.754, 2.683, 20.66], [9.825, 2.662, 24.467], [5.87, 7.91, 24.109], [3.207, 2.654, 22.996], [2.844, 2.583, 17.012], [2.843, 5.353, 14.967], [4.361, 1.182, 17.225], [6.11, 7.732, 18.841], [9.742, 7.704, 16.378], [7.846, 2.138, 16.714], [4.918, 8.223, 17.195], [3.437, 4.556, 18.94], [6.084, 9.397, 14.365], [4.876, 6.77, 15.771], [9.7, 1.06, 16.913], [6.592, 3.728, 14.99], [1.885, 7.982, 14.373], [10.027, 0.872, 14.769], [2.214, 1.552, 14.69], [0.91, 7.642, 18.558], [6.579, 5.58, 15.716], [7.831, 6.19, 17.14]]}, "structure_after_r2SCAN": {"cell_angstrom": [10.5, 10.5, 30.0], "elements": "Si O O O O Si O Si O O O O O O O O Si O O O O Si Si O Si Si Si Si O O O O O O O O O Si O O O Si Si O O O Si O Si Si Si Si O O Si O O O O O O O Si Si O O Si Si O Si O O Hf O O O Hf O O Hf O Hf Hf Hf O O O Hf Hf Hf O O O O O O O O O O O Hf O Hf Hf O O O Hf Hf O Hf O Hf O O O O O Hf Hf O O O O O Hf O O O O Hf Hf O Hf O O O O O O O Hf Hf O Ba In O Ba O In O Ba O In O O O Ba O In O", "tags": "111110011001101000000000011101110111111111001001100110110110101100000001212111111121211212121212122122221121111111212222212221112212211122221222111111111111111111", "positions_angstrom": [[1.867, 8.394, 12.856], [5.467, 3.309, 11.14], [7.469, 1.23, 13.852], [2.729, 7.365, 11.87], [4.243, -0.003, 10.766], [8.188, 0.898, 7.116], [1.486, 5.811, 5.467], [2.84, 0.443, 11.375], [8.821, 7.129, 11.851], [5.612, 6.841, 7.464], [10.018, 4.666, 8.727], [8.021, 3.102, 10.329], [9.357, 5.175, 13.528], [2.063, 1.444, 8.087], [8.959, 9.258, 10.464], [3.98, 1.221, 6.139], [5.26, 0.381, 6.709], [0.76, 6.857, 7.783], [5.217, 0.581, 8.31], [10.128, 4.132, 6.22], [8.543, 2.496, 7.443], [6.962, 6.324, 8.262], [1.515, 7.2, 6.377], [6.756, 0.891, 6.304], [4.861, 9.972, 9.418], [2.254, 5.859, 11.44], [9.461, 2.44, 10.797], [8.894, 0.661, 13.357], [9.312, 0.175, 6.142], [3.039, 2.017, 11.704], [7.242, 5.031, 11.984], [3.394, 4.744, 11.238], [3.102, 7.544, 6.59], [0.444, 8.681, 12.099], [5.409, 1.336, 15.167], [2.613, 9.942, 12.67], [6.289, 9.394, 10.025], [0.145, 4.302, 13.012], [1.683, 0.077, 10.318], [10.31, 1.704, 9.581], [6.548, 5.32, 9.527], [6.801, 2.178, 15.071], [1.259, 4.335, 6.181], [4.125, 8.691, 8.725], [1.466, 5.89, 10.041], [7.865, 5.227, 7.397], [2.407, 1.551, 6.457], [7.338, 6.835, 13.951], [8.158, 6.026, 12.838], [0.943, 5.465, 8.604], [9.067, 4.085, 7.476], [7.762, 9.168, 9.399], [8.627, 9.532, 13.056], [0.387, 9.993, 8.006], [9.373, 8.629, 11.875], [0.725, 3.433, 14.192], [1.448, 0.438, 5.761], [9.26, 1.273, 11.917], [3.933, 3.56, 13.535], [7.754, 7.709, 8.695], [10.312, 3.578, 11.576], [8.077, 10.421, 8.461], [6.796, 4.173, 10.701], [4.021, 3.413, 11.97], [0.643, 8.482, 5.824], [5.111, 9.277, 6.385], [0.287, 9.986, 6.383], [4.492, 8.036, 7.268], [2.027, 2.975, 5.723], [0.948, 0.635, 9.008], [1.867, 4.512, 7.684], [1.278, 5.43, 12.652], [8.395, 9.636, 22.618], [3.021, 0.77, 18.657], [4.514, 9.629, 24.104], [5.931, 2.6, 20.24], [10.014, 0.97, 19.981], [8.646, 8.007, 18.472], [8.518, 0.723, 18.461], [2.075, 6.135, 18.996], [3.395, 6.202, 20.528], [4.739, 7.87, 20.094], [0.56, 0.875, 23.715], [1.908, 9.481, 18.049], [7.28, 0.887, 22.335], [8.672, 6.189, 20.396], [0.548, 9.925, 16.699], [5.811, 0.882, 23.728], [7.406, 6.012, 18.744], [3.152, 6.12, 22.624], [3.471, 9.547, 20.533], [1.705, 9.622, 24.142], [6.135, 4.298, 18.317], [4.514, 6.124, 24.106], [5.911, 6.045, 20.249], [1.706, 6.12, 24.143], [0.661, 6.193, 20.377], [6.959, 6.136, 24.156], [1.709, 2.621, 24.142], [0.899, 4.533, 18.423], [4.564, 4.38, 22.14], [0.562, 7.873, 23.719], [4.56, 0.877, 22.143], [0.561, 4.372, 23.718], [2.09, 2.796, 18.662], [5.844, 0.991, 18.327], [4.517, 2.632, 24.097], [6.704, 9.355, 16.549], [7.305, 2.629, 18.757], [9.992, 7.977, 19.977], [0.365, 1.746, 18.107], [4.588, 0.803, 20.067], [8.622, 4.263, 18.629], [10.054, 4.372, 20.027], [9.807, 0.887, 22.131], [3.404, 2.65, 20.378], [9.811, 7.881, 22.135], [4.564, 7.872, 22.146], [9.764, 9.636, 24.089], [5.811, 4.382, 23.73], [8.397, 6.136, 22.624], [3.502, 9.748, 16.48], [7.282, 7.884, 22.338], [6.96, 2.633, 24.15], [6.957, 9.633, 24.148], [8.706, 9.631, 20.483], [4.819, 4.346, 19.987], [5.927, 9.639, 20.084], [2.033, 0.872, 22.327], [9.766, 6.13, 24.097], [8.616, 2.53, 20.421], [8.395, 2.636, 22.62], [3.15, 9.623, 22.625], [3.383, 7.804, 18.413], [7.26, 9.546, 18.573], [0.668, 9.76, 19.681], [9.809, 4.384, 22.134], [2.038, 7.871, 22.334], [7.282, 4.389, 22.34], [2.034, 4.372, 22.329], [0.714, 2.666, 20.327], [9.768, 2.632, 24.091], [5.813, 7.88, 23.733], [3.15, 2.624, 22.62], [2.84, 2.581, 16.684], [2.775, 4.977, 15.232], [4.35, 1.138, 16.897], [6.06, 7.708, 18.477], [9.753, 7.699, 15.976], [7.755, 2.112, 16.41], [4.855, 8.174, 16.832], [3.385, 4.554, 18.533], [6.026, 9.345, 14.035], [4.785, 6.635, 15.5], [9.636, 1.051, 16.625], [6.639, 3.69, 14.607], [1.709, 7.914, 14.34], [9.955, 0.783, 14.536], [2.045, 1.33, 14.577], [0.854, 7.623, 18.201], [6.518, 5.513, 15.424], [7.82, 6.163, 16.78]]}, "run_times": ["melt and quench of 2 cells with the learned potential PET-MAD, 64 runs (162 atoms): 2,210 to 11,181 s each on 4 vCPUs (AMD EPYC, Intel Xeon).", "r²SCAN relaxation, 127 runs (162 atoms): 112 to 1,257 s each on 16 vCPUs (AMD EPYC, Intel Xeon).", "HSE06 single point, 4 runs (162 atoms): 539 to 985 s each on 16 vCPUs (AMD EPYC, Intel Xeon)."]}